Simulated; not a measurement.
{"formula": "CaMgF4", "space_group": "P4/nbm", "property": "effective masses", "method": {"name": "r²SCAN without spin–orbit coupling or phonons, as the bare bands' conductivity masses, averaged over each edge's carriers at 300 K", "program": "The DFT code and BoltzTraP2 26.3.1", "known_error": "We have no test on bands as narrow as its holes', whose masses depend strongly on the functional, and whose real carriers often hop as small polarons, while in our tests the electrons' masses of 12 semiconductors were 8% off HSE06's."}, "notes": ["A carrier's mass is the harmonic mean over directions.", "The distance to the next band is the least at one k-point, among the states within 0.1 eV of the edge.", "The remaining notes are on the crystal's structure and ground state.", "The gap of a halide in r²SCAN is typically 25 to 35% too narrow, by our tests."], "caution": "The crystal's structure or ground state is in some doubt; see the notes after the results.", "structure": {"origin_choice": 2, "cell": {"a": 5.349, "c": 5.132}, "sites": [["Ca", "2a", 0.25, 0.25, 0], ["Mg", "2d", 0.75, 0.25, 0.5], ["F", "8m", 0.0581, 0.9419, 0.2551]], "relaxed_in": "r²SCAN", "starting_structure": "a calculated one from the Alexandria database"}, "values": {"electron_mass_mₑ": 0.56, "electron_masses_by_direction_mₑ": {"in the ab plane": 0.57, "along c": 0.56}, "electron_density_of_states_mass_mₑ": 0.56, "effective_density_of_conduction_states_at_300_K_per_cm3": 1e+19, "conduction_bottom_at": "Γ", "distance_to_the_next_conduction_band_eV": 1.75, "hole_mass_mₑ": 11, "hole_masses_by_direction_mₑ": {"in the ab plane": 12, "along c": 10}, "hole_density_of_states_mass_mₑ": 24, "effective_density_of_valence_states_at_300_K_per_cm3": 3e+21, "valence_top_at": "Γ", "distance_to_the_next_valence_band_eV": 0.0}, "ground_state": {"method": "r²SCAN", "program": "dft", "energy_above_hull_meV_per_atom": 55, "magnetic_order": "none"}, "notes_on_the_results": {"notes": ["Two bands meet at the valence top, to within 5 meV.", "The remaining notes are on the crystal's structure and ground state.", "Another structure of this formula, one from Alexandria in space group C2/c, lies 18 meV per atom below the crystal."]}, "run_times": {"this_property": ["r²SCAN single point with band energies, 3 runs (12 atoms, 54 k-points): from 6 s (bands at 1 k-point) to 12 s (bands at 92 k-points) on 4 vCPUs (AMD EPYC), summing to 27 s.", "r²SCAN single point with band energies, 3 runs (12 atoms, 54 k-points): from 6 s to 13 s (both of those: bands at 320 k-points) on 16 vCPUs (AMD EPYC), summing to 28 s.", "BoltzTraP2, band interpolation and Boltzmann transport (12 atoms, 10 bands, 332 irreducible k-points): 7 s on 4 vCPUs (AMD EPYC).", "Together these used 9.7 vCPU-minutes."]}}